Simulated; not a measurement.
{"property": "formation energy and charge levels of a defect in a 2D semiconductor or insulator", "host": "monolayer MoSSe (Janus 2H)", "formula": "MoSSe", "defect": "O on a site of Se", "symbol": "O_Se", "series": ["Atoms on a site of Se, in monolayer MoSSe, with what is put in changing", "Monolayers with O on the site of an anion, with the host changing"], "method": "Plane-wave PAW DFT in our DFT code, on a free-standing monolayer that repeats only in its plane, with no symmetry and no vibrations. r²SCAN+rVV10 made 60 rough relaxations in a cell of 48 sites at one k-point, from different sites, remade bonds, random moves and net spins, and from the lowest neutral shapes among 120 relaxations in the learned potential PET-MAD and in another. r²SCAN+rVV10 relaxed the lowest few at each charge in the main cell of 108 sites at Γ, and HSE06, which has no dispersion here, relaxed the lowest few of those, and each charge's shape at the next. r²SCAN+rVV10 also tried HSE06's lowest. rev-vdW-DF2 relaxed only r²SCAN+rVV10's lowest, or failing that HSE06's. Each of these three functionals has its own lattice, which is held. Forces were brought under 0.025 eV/Å. The charges from −2 to +2 were tried. The screened hybrid is a single point on HSE06's structure. It is r²SCAN with a share of exact exchange that follows the sheet's calculated screening, from 6% at short range to 100% at long range. Spin–orbit coupling is only in the values that name it, which are single points with any moment along the normal. Each listed charge's lowest state in the main cell was tested by our DFT code's search for lower electronic states. A charged cell is corrected to a lone defect by our own form of the dielectric-slab correction (after Komsa and others, Phys. Rev. X 4, 031044), with r²SCAN+rVV10's static polarisabilities and the far atoms' potentials.", "lab_check_and_known_error": "This kind missed its lab check for levels, sites and ionisation energies, and passed it for the type of doping. The levels were measured by tunnelling in Mo and W dichalcogenides on substrates, while these sheets are free, and are themselves uncertain by 0.1 to 0.35 eV. With spin–orbit shifts added, HSE06's one-electron levels missed 21 measured depths by 0.30 eV on average (14% of the gap, against a mark of 10%), mostly by being shallower, and ordered 87% of clearly different pairs rightly. Its charge transition levels missed 12 by 0.29 eV (15%), the screened hybrid's by 0.27 (14%), and both ordered only 55% rightly. HSE06 had the measured type of doping in 24 of 26 cases, and the site, shape or spin in 10 of 14, some of them measured on thicker crystals, and two hosts' ionisation energies missed by 3% on average. Before doubtful measurements were set aside those were 25 of 29, 10 of 15 and, for three hosts, 6%. No formation energy was checked against a measurement. In r²SCAN+rVV10, and mostly in Mo and W dichalcogenides, a cell about twice as large moved formation energies and levels by 0.02 eV on average (under 1% of the mean energy or gap), though a shallow carrier's can move by 0.2. In that functional VASP repeated 49 formation energies to 0.02 eV on average (0.7% of their mean size), and 99 levels to under 0.01 eV (0.3% of the gap). In 59 cases from across this kind, a search with three times the starts found an HSE06 state that was over 0.1 eV lower (4% of a typical gap) at 10 of 195 charges, by up to 0.85 eV, though at none in a Mo or W dichalcogenide.", "definitions": "A defect counts as named while its guests stay near their sites and no other atom leaves its own by most of a bond. Other defects of the same atoms, such as swaps, weren't searched in full. Charge transition levels are thermodynamic, between the lowest shapes and spins found at each charge, and include the weakly screened energy of charging a sheet in vacuum. Of the band gaps, only the screened hybrid's and G₀W₀'s have that energy too, so a level just beyond another method's edge (a negative depth) can be inside a free sheet's gap. The screened hybrid's depths can be a few tenths of an eV too large, as its gap is mostly wider than G₀W₀'s and lacks spin–orbit coupling. A substrate or a dielectric would narrow the gap, and make donors and acceptors shallower. A carrier spreads over the cell if its mean weight on the outer half of the atoms is over 60% of that on all. A charge that is only such a carrier isn't counted, and a method that doesn't hold a charge has no value for its levels. A defect that is positive at mid-gap acts as a donor, and one that is negative as an acceptor, while a neutral one may still be a deep trap. There two charges are given where a level lies within 0.1 eV, and a neutral defect's spread carrier counts as given up. The screening length is 2π times the in-plane polarisability. One-electron levels are Kohn–Sham eigenvalues above that method's valence band, aligned by the far atoms with no charge correction. They're among the ten bands on either side of the last filled one, less those that spread over the cell. Without spin or spin–orbit coupling each holds two electrons. HSE06's solid reservoirs have r²SCAN+rVV10's cells, which are scaled to its own minimum unless they hold layers, chains or molecules. In a limit that is rich in one of the host's elements, the monolayer sets the other's, and no further compound is considered. A method in which the monolayer is unstable against its elements has no such limits. Heights count from the bent sheet, and nearest atoms are in Å from the defect's middle, with z along the normal. Moments are Hirshfeld's. A small v is a vacancy.", "notes": ["At the charge +2, r²SCAN+rVV10 didn't hold a further hole at the defect.", "At the charge +1, HSE06 didn't hold a further hole at the defect.", "At the charge -1, HSE06 didn't hold a further electron at the defect.", "At the charge -2, r²SCAN+rVV10 didn't hold a further electron at the defect."], "host_values": {"vacuum": "Energies count from the mean of the two faces' vacuum levels. In HSE06 that of the S face, at positive z, lies 0.78 eV above the Se face's.", "lattice_constants_Å": {"HSE06": [3.215], "r²SCAN+rVV10": [3.237], "rev-vdW-DF2": [3.236]}, "bonds_in_HSE06_Å": {"Mo–S": [2.4], "Mo–Se": [2.5]}, "band_gap_eV": {"HSE06": 2.1, "screened hybrid": 2.59, "r²SCAN+rVV10": 1.67, "rev-vdW-DF2": 1.61, "r²SCAN+rVV10 with spin–orbit coupling": 1.6, "G₀W₀ from r²SCAN, on HSE06's structure": 2.33}, "valence_band_from_the_vacuum_eV": {"HSE06": -6.07, "screened hybrid": -6.33, "r²SCAN+rVV10": -5.88, "rev-vdW-DF2": -5.86, "r²SCAN+rVV10 with spin–orbit coupling": -5.82}, "static_screening_length_in_r²SCAN+rVV10_Å": 46.3, "formation_energy_eV_per_formula_unit": {"HSE06": -2.58, "r²SCAN+rVV10": -2.38, "rev-vdW-DF2": -2.23}}, "formation_energy_when_neutral_eV": {"from O₂ gas and solid Se (P3_121)": {"HSE06": -1.42, "r²SCAN+rVV10": -1.81, "rev-vdW-DF2": -1.88}}, "charge_with_the_Fermi_level_at_mid_gap": {"HSE06": "0", "screened hybrid": "0", "r²SCAN+rVV10": "0", "rev-vdW-DF2": "0"}, "charges_stable_within_the_gap": {"HSE06": [0], "screened hybrid": [0]}, "charge_transition_levels": [], "agreement_of_the_methods": "HSE06, r²SCAN+rVV10 and rev-vdW-DF2 agree on the sign of the formation energy from the elements, and span 0.46 eV, or 24% of the largest. HSE06, screened hybrid, r²SCAN+rVV10 and rev-vdW-DF2 agree on its charge at mid-gap.", "states": [{"charge": 0, "method": "HSE06", "net_spin_μB": 0, "structure": "One O lies 0.68 Å inwards from a site of Se, with 3 Mo at 2.04 Å.", "Bader_charges_e": ["O -1.10"], "one_electron_levels_in_the_gap_eV": {"HSE06": [], "r²SCAN+rVV10 with spin–orbit coupling": []}, "nearest_atoms": ["O 0.00 0.00 -0.85", "Mo -1.51 0.88 0.20", "Mo 0.00 -1.75 0.20", "Mo 1.52 0.87 0.20", "S 0.00 0.00 1.85", "Se -3.12 0.00 -1.53", "Se -1.55 -2.70 -1.53", "Se 1.56 2.70 -1.53", "Se -1.56 2.70 -1.53", "Se 1.56 -2.70 -1.53", "Se 3.12 0.00 -1.53", "Mo -3.20 -1.85 0.14", "Mo 0.00 3.69 0.14", "Mo 3.20 -1.85 0.14"]}], "run_times": ["r²SCAN+rVV10 single point in our DFT code (48 atoms): 18 s on 4 vCPUs (AMD EPYC).", "r²SCAN+rVV10 rough relaxations of the search, up to eight in turn, in our DFT code, 14 runs (48 atoms): 24 to 1,215 s each on 4 vCPUs (AMD EPYC, Intel Xeon).", "relaxations with a learned potential, and not DFT (48 atoms): 12 s on one shared H100.", "relaxations with the learned potential PET-MAD, and not DFT (48 atoms): 127 s on 16 vCPUs (AMD EPYC).", "r²SCAN+rVV10 single point in our DFT code, 3 runs (108 atoms): 34 to 43 s each on 16 vCPUs (AMD EPYC).", "r²SCAN+rVV10 relaxation in our DFT code, 7 runs (108 atoms): 48 to 528 s each on 16 vCPUs (AMD EPYC, Intel Xeon).", "HSE06 single point in our DFT code (108 atoms): 14 s on one H200.", "HSE06 relaxation in our DFT code (108 atoms): 14 s on one H200.", "HSE06 relaxation in our DFT code, 2 runs (108 atoms): 27 to 32 s each on one H100.", "HSE06 search for a lower electronic state in our DFT code (108 atoms): 56 s on one H200.", "r²SCAN+rVV10 search for a lower electronic state in our DFT code (108 atoms): 392 s on 16 vCPUs (AMD EPYC).", "screened hybrid single point in our DFT code (108 atoms): 28 s on one H200.", "screened hybrid single point with a search for a lower electronic state in our DFT code (108 atoms): 39 s on one H200.", "rev-vdW-DF2 single point in our DFT code (108 atoms): 40 s on 16 vCPUs (AMD EPYC).", "rev-vdW-DF2 relaxation with a search for a lower electronic state in our DFT code (108 atoms): 54 s on 16 vCPUs (AMD EPYC).", "r²SCAN+rVV10 spin–orbit single point in our DFT code (108 atoms): 14 s on one H200.", "r²SCAN+rVV10 spin–orbit single point with a search for a lower electronic state in our DFT code (108 atoms): 21 s on one H200."]}